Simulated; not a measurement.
{"formula": "RbInBr6", "space_group": "P1", "property": "effective masses", "method": {"name": "r²SCAN+rVV10 without spin–orbit coupling or phonons, as the bare bands' conductivity masses, averaged over each edge's carriers at 300 K", "program": "The DFT code and BoltzTraP2 26.3.1", "known_error": "In our tests against HSE06 with spin–orbit coupling, r²SCAN's mean masses were 8% off for the electrons of 12 semiconductors and 13% off for the holes of nine, which were mostly too light."}, "notes": ["A carrier's mass is the harmonic mean over directions.", "The distance to the next band is the least at one k-point, among the states within 0.1 eV of the edge.", "Spin–orbit coupling on its heavy atoms can change the masses markedly.", "Values are capped at 50 mₑ. A heavier mass is only rough, and the interpolation's noise can make it far too light.", "Coordinates of k are in the reciprocal axes of the conventional cell.", "The remaining notes are on the crystal's structure and ground state.", "The gap of a halide in r²SCAN+rVV10 is typically 25 to 35% too narrow, by our tests."], "caution": "The crystal's structure or ground state is in some doubt; see the notes after the results.", "values": {"electron_mass_mₑ": 1.1, "electron_masses_by_direction_mₑ": {"at 26° from [10−1]": 0.37, "at 14° from [1−10]": 33, "at 12° from [111]": "over 50"}, "electron_density_of_states_mass_mₑ": 6.3, "effective_density_of_conduction_states_at_300_K_per_cm3": 4e+20, "conduction_bottom_at": "near k = (0.22, 0.12, −0.08)", "distance_to_the_next_conduction_band_eV": 0.98, "hole_mass_mₑ": 2.9, "hole_masses_by_direction_mₑ": {"at 22° from the normal to the bc plane": 1.3, "at 11° from c": 4.3, "at 5° from the normal to the ac plane": 15}, "hole_density_of_states_mass_mₑ": 5.8, "effective_density_of_valence_states_at_300_K_per_cm3": 3.5e+20, "valence_top_at": "zone-boundary point k = (0.5, 0.5, 0.5)", "distance_to_the_next_valence_band_eV": 0.06}, "structure": {"cell": {"a": 5.562, "b": 6.77, "c": 8.461, "alpha": 93.93, "beta": 73.07, "gamma": 71.31}, "sites": [["Rb", "1a", 0, 0, 0], ["In", "1a", -0.0369, 0.1564, 0.5089], ["Br", "1a", 0.0873, 0.3529, 0.7205], ["Br", "1a", 0.1015, 0.4984, 0.1534], ["Br", "1a", 0.3849, 0.9462, 0.2663], ["Br", "1a", 0.5221, 0.4718, 0.9533], ["Br", "1a", 0.7776, 0.9003, 0.6569], ["Br", "1a", 0.6404, 0.4134, 0.3962]], "relaxed_in": "r²SCAN+rVV10", "starting_structure": "a calculated one from the Open Quantum Materials Database"}, "ground_state": {"method": "r²SCAN+rVV10", "program": "dft", "energy_above_hull_meV_per_atom": 44, "magnetic_order": "none"}, "notes_on_the_results": {"notes": ["Electrons, whose edge lies at a point near k = (0.22, 0.12, −0.08): 0.37 mₑ at 26° from [10−1], 32.8 at 14° from [1−10] and 59 at 12° from [111], with a harmonic mean of 1.10. Their density-of-states mass, with all bands and valleys, is 6.32 mₑ. At the edge's own wavevector, the next band lies 1.21 eV higher. Among the states within 0.1 eV of the edge, that vertical distance falls to about 0.98 eV.", "The remaining notes are on the crystal's structure and ground state.", "The crystal's relaxation moved far from the starting structure."]}, "run_times": {"this_property": ["r²SCAN+rVV10 single point with band energies, 5 runs (8 atoms, 40 k-points): from 8 s (bands at 98 k-points) to 18 s (bands at 320 k-points) on 16 vCPUs (Intel Xeon), summing to 74 s.", "r²SCAN+rVV10 single point with band energies (8 atoms, 40 k-points, bands at 2 k-points): 10 s on 4 vCPUs (Intel Xeon).", "BoltzTraP2, band interpolation and Boltzmann transport (8 atoms, 5 bands, 630 irreducible k-points): 7 s on 4 vCPUs (AMD EPYC).", "Together these used 21 vCPU-minutes."]}}